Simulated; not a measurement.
{"formula": "Ge2Ta2O8(SO4)", "space_group": "Cc", "property": "dielectric response", "method": {"name": "r²SCAN perturbation theory, at 0 K", "program": "dft", "known_error": "In our tests against measurements, in r²SCAN, electronic permittivities under 5, in transition metals' compounds, were typically 10% off (4 crystals), and static ones under 20 were 4% off (85, mostly measured at room temperature)."}, "notes": ["The indices and the reflectance, at normal incidence, hold well below the gap and above the vibrations, and the polarisability is by Clausius and Mossotti's relation. A single permittivity is a mean over directions, and the single index and the reflectance follow from the mean electronic permittivity. The principal indices are listed lowest first, and the birefringence is their spread.", "Tensors have x along a and y in the plane of a and b, and a Born tensor is that of the atom at its site's listed position, with a row for each direction of the field. An element's sites are numbered in the structure's order.", "The listed frequencies are harmonic, at Γ and transverse, with each degenerate set given once. Stability away from Γ wasn't calculated.", "The static permittivity is for a cell that keeps its shape, so it leaves out any part from a piezoelectric strain.", "The values leave out spin–orbit coupling.", "The remaining notes are on the crystal's structure and ground state.", "In a wide-gap oxide of Ti, V, Nb, Ta, Mo or W, the gap in r²SCAN is typically 0 to 15% below the measured edge of absorption, by our tests.", "With spin–orbit coupling a gap in r²SCAN is usually too narrow, so it needn't be nearer the real one than the gap without."], "caution": "The crystal's structure or ground state is in some doubt; see the notes after the results.", "structure": {"cell": {"a": 15.599, "b": 8.957, "c": 9.35, "beta": 126.04}, "sites": [["Ge", "4a", 0, 0.0316, 0], ["Ge", "4a", 0.1438, 0.3919, 0.517], ["Ta", "4a", 0.1202, 0.2514, 0.841], ["Ta", "4a", 0.3889, 0.2609, 0.6722], ["S", "4a", 0.3609, 0.1065, 0.0084], ["O", "4a", 0.0221, 0.3272, 0.3392], ["O", "4a", 0.0769, 0.0875, 0.6758], ["O", "4a", 0.0759, 0.14, 0.963], ["O", "4a", 0.1537, 0.3694, 0.7096], ["O", "4a", 0.1509, 0.4189, 0.9887], ["O", "4a", 0.2383, 0.2861, 0.5216], ["O", "4a", 0.2721, 0.1789, 1.0027], ["O", "4a", 0.3541, 0.0544, 0.5296], ["O", "4a", 0.3494, 0.1347, 0.8448], ["O", "4a", 0.4093, 0.428, 0.8103], ["O", "4a", 0.4223, 0.3532, 0.5327], ["O", "4a", 0.4591, 0.1689, 0.1651]], "relaxed_in": "r²SCAN", "starting_structure": "a guess, made by putting other elements into another crystal's structure, and relaxing or resizing it with learned potentials"}, "values": {"static_permittivity": 9.68, "electronic_permittivity": 3.06, "ionic_permittivity": 6.62, "refractive_index": 1.75, "principal_refractive_indices": [1.722, 1.761, 1.764], "birefringence": 0.042, "reflectance_below_the_gap": 0.074, "electronic_polarisability_Å3_per_formula_unit": 25.7, "static_permittivity_tensor": [[9.87, 0, -0.13], [0, 9.67, 0], [-0.13, 0, 9.49]], "electronic_permittivity_tensor": [[3.1, 0, -0.04], [0, 3.1, 0], [-0.04, 0, 2.98]], "born_charges_e": [{"site": "Ge1", "mean": 4.19, "tensor": [[4.09, -0.02, -0.62], [0.2, 4.49, -0.1], [-1.05, -0.05, 4.0]]}, {"site": "Ge2", "mean": 4.21, "tensor": [[4.51, 0.1, -0.04], [0.66, 4.18, -0.41], [0.63, -1.19, 3.94]]}, {"site": "Ta1", "mean": 6.68, "tensor": [[6.62, 0.44, -0.29], [0.02, 6.97, 0.41], [-0.65, 0.04, 6.46]]}, {"site": "Ta2", "mean": 6.15, "tensor": [[6.37, -0.1, 0.39], [-0.55, 5.96, -0.25], [0.04, 0.19, 6.1]]}, {"site": "S", "mean": 4.42, "tensor": [[4.74, 0.02, 0.22], [0.11, 4.57, -0.17], [0.88, -1.02, 3.95]]}, {"site": "O1", "mean": -2.25, "tensor": [[-2.26, -0.86, -1.38], [-0.96, -1.78, -0.96], [-1.33, -0.75, -2.73]]}, {"site": "O2", "mean": -2.21, "tensor": [[-1.16, 0.12, 0.14], [0.13, -2.86, -1.62], [0.15, -1.51, -2.63]]}, {"site": "O3", "mean": -2.38, "tensor": [[-3.09, -1.46, 1.06], [-1.61, -2.31, 0.83], [1.32, 0.9, -1.74]]}, {"site": "O4", "mean": -2.23, "tensor": [[-2.55, -0.93, 1.29], [-0.84, -1.7, 0.85], [1.14, 0.97, -2.45]]}, {"site": "O5", "mean": -2.41, "tensor": [[-1.28, 0.63, 0.28], [0.66, -4.02, -1.53], [0.24, -1.65, -1.94]]}, {"site": "O6", "mean": -2.3, "tensor": [[-3.71, 0.81, -1.28], [0.66, -1.35, 0.31], [-1.44, 0.44, -1.83]]}, {"site": "O7", "mean": -2.07, "tensor": [[-3.42, 1.1, -0.94], [1.1, -1.38, 0.43], [-1.33, 0.69, -1.41]]}, {"site": "O8", "mean": -1.98, "tensor": [[-0.99, 0.34, 0.07], [0.48, -3.7, -0.91], [0.05, -1.28, -1.26]]}, {"site": "O9", "mean": -1.64, "tensor": [[-1.77, -0.43, 1.03], [-0.49, -1.16, 0.62], [0.73, 0.53, -1.98]]}, {"site": "O10", "mean": -2.08, "tensor": [[-1.14, 0.18, 0.22], [0.16, -2.61, -1.33], [0.27, -1.42, -2.48]]}, {"site": "O11", "mean": -2.25, "tensor": [[-2.99, -1.39, 1.23], [-1.34, -2.0, 0.7], [1.48, 0.83, -1.75]]}, {"site": "O12", "mean": -1.85, "tensor": [[-1.97, -0.7, -1.37], [-0.63, -1.31, -0.72], [-1.14, -0.57, -2.26]]}], "infrared_active_frequencies_cm-1": [32, 38, 48, 76, 84, 89, 96, 104, 106, 110, 111, 117, 119, 121, 126, 132, 135, 142, 156, 158, 167, 177, 185, 186, 190, 206, 210, 219, 221, 234, 234, 235, 242, 247, 251, 258, 258, 267, 272, 286, 290, 291, 296, 299, 313, 314, 329, 332, 339, 341, 351, 365, 371, 371, 375, 406, 411, 414, 421, 424, 429, 437, 437, 445, 448, 458, 462, 490, 511, 582, 583, 602, 603, 645, 653, 790, 795, 798, 807, 808, 828, 829, 846, 860, 944, 957, 964, 991, 995, 1006, 1023, 1046, 1057, 1092, 1118, 1155, 1168, 1200, 1232], "permittivity_that_each_adds": [0.0, 0.17, 0.01, 0.01, 0.07, 0.12, 0.0, 0.02, 0.09, 0.05, 0.0, 0.07, 0.04, 0.0, 0.05, 0.01, 0.07, 0.01, 0.02, 0.1, 0.14, 0.01, 0.32, 0.02, 0.54, 0.29, 0.03, 0.81, 0.0, 0.02, 0.05, 0.03, 0.19, 0.01, 0.61, 0.01, 0.01, 0.15, 0.09, 0.13, 0.11, 0.05, 0.02, 0.08, 0.21, 0.01, 0.01, 0.02, 0.05, 0.03, 0.0, 0.02, 0.03, 0.01, 0.02, 0.07, 0.0, 0.0, 0.02, 0.04, 0.0, 0.0, 0.01, 0.02, 0.0, 0.0, 0.06, 0.02, 0.02, 0.0, 0.0, 0.0, 0.0, 0.01, 0.0, 0.25, 0.24, 0.21, 0.0, 0.09, 0.08, 0.0, 0.11, 0.0, 0.01, 0.08, 0.03, 0.0, 0.01, 0.01, 0.01, 0.04, 0.01, 0.01, 0.02, 0.02, 0.01, 0.04, 0.01], "other_optical_frequencies_cm-1": [], "highest_polar_longitudinal_frequency_cm-1": 1248}, "ground_state": {"method": "r²SCAN", "program": "dft", "energy_above_hull_meV_per_atom": 5, "magnetic_order": "none"}, "notes_on_the_results": {"notes": ["Of the 6.62 that the ions add to the mean permittivity, 0.81 comes from the vibration at 219 cm⁻¹ (kinetic energy 69% O and 21% Ta), 0.61 from that at 251 cm⁻¹ (80% O and 11% Ge) and 0.54 from that at 190 cm⁻¹ (56% O, 21% Ta, 12% Ge and 11% S). The lowest vibration that adds 0.1 or more is at 38 cm⁻¹ (70% O and 26% Ta), and adds 0.17. The polar vibrations' mean frequency, weighted by what each adds and taken over inverse squares, is 157 cm⁻¹.", "The lowest optical vibration's kinetic energy is 91% O, and the highest one's 60% O and 39% S.", "The remaining notes are on the crystal's structure and ground state.", "The ground state's band edges weren't searched for again with spin–orbit coupling, so its gap with that may be too wide."]}, "run_times": {"this_property": ["r²SCAN DFPT Γ-point phonons, permittivity and Born charges with their ground state (34 atoms, 24 k-points, further k-points of its own for the field's response): 5.5 min on 16 vCPUs (Intel Xeon)."]}}